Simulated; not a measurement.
{"series": "Ions by the loss of CNMe from Ni(CO)ₙ(CNMe), in the gas", "what_changes": "the number of CO ligands, n", "about": "These values are gathered from the members' own records, and the series may have further members that aren't given here. A pair of members is compared in the methods that have both. The methods disagree on it if two put it in opposite orders, each by more than any stated margin, and it's otherwise too close to tell if one is within that margin. Signs are counted likewise. A percentage is null where the mean size is within the margin. Agreement between methods doesn't show that they're right.", "quantities": [{"quantity": "the threshold at 0 K of dissociative attachment, with the electron on what is lost, in eV", "methods_and_checks": ["A threshold is the least energy that an electron has to bring for the parts at rest, with no barrier or resonance calculated, and a negative one means that the step gives out energy. Single points in PySCF, in a triple-zeta basis with diffuse functions (quadruple zeta for CCSD(T)), on ωB97X-D3(BJ) structures, with a shared spin–orbit shift and, unless the value is vertical, zero-point energy. A member may never have been made. Each ion has the lowest form that any start reached. Other isomers weren't searched for, and may lie lower. Thresholds of attachment aren't checked against measurements."], "members": [{"member": "e⁻ + Ni(CNMe) → Ni + CNMe⁻ (as loosely held pieces)", "note": "CNMe⁻ has 1 stretched or broken N–C bond (3.40 Å). Without the long bond, its pieces are CN (Hirshfeld charge -0.92) and CH3 (Hirshfeld charge -0.08). So this value isn't comparable with an intact ion's. ωB97M-V is 0.69 eV from CCSD(T) for this value, so the main value is unsure. CCSD(T) is unsure, since its triples move it by 1.08 eV for this value. Its own record has more doubts.", "ωB97M-V": 1.46, "PBE0-D3(BJ)": 1.64, "r²SCAN-D4": 2.02, "B2GP-PLYP-D3(BJ)": 2.78, "CCSD(T)": 2.16}, {"member": "e⁻ + Ni(CO)(CNMe) → Ni(CO) + CNMe⁻ (as loosely held pieces)", "note": "CNMe⁻ has 1 stretched or broken N–C bond (3.40 Å). Without the long bond, its pieces are CN (Hirshfeld charge -0.92) and CH3 (Hirshfeld charge -0.08). So this value isn't comparable with an intact ion's.", "ωB97M-V": 2.13, "PBE0-D3(BJ)": 2.44, "r²SCAN-D4": 2.45, "B2GP-PLYP-D3(BJ)": 2.45, "CCSD(T)": 2.31}, {"member": "e⁻ + Ni(CO)2(CNMe) → Ni(CO)2 + CNMe⁻ (as loosely held pieces)", "note": "CNMe⁻ has 1 stretched or broken N–C bond (3.40 Å). Without the long bond, its pieces are CN (Hirshfeld charge -0.92) and CH3 (Hirshfeld charge -0.08). So this value isn't comparable with an intact ion's.", "ωB97M-V": 1.66, "PBE0-D3(BJ)": 1.92, "r²SCAN-D4": 1.94, "B2GP-PLYP-D3(BJ)": 2.11, "CCSD(T)": 1.83}, {"member": "e⁻ + Ni(CO)3(CNMe) → Ni(CO)3 + CNMe⁻ (as loosely held pieces)", "note": "CNMe⁻ has 1 stretched or broken N–C bond (3.40 Å). Without the long bond, its pieces are CN (Hirshfeld charge -0.92) and CH3 (Hirshfeld charge -0.08). So this value isn't comparable with an intact ion's.", "ωB97M-V": 1.33, "PBE0-D3(BJ)": 1.58, "r²SCAN-D4": 1.61, "B2GP-PLYP-D3(BJ)": 2.04}], "agreement": {"margin": 0.05, "all methods": {"on_each_member's_sign": {"agree": 4, "disagree": 0}, "on_each_pair's_order": {"agree": 4, "disagree": 2}}, "PBE0-D3(BJ) against ωB97M-V": {"on_each_member's_sign": {"agree": 4, "disagree": 0}, "on_each_pair's_order": {"agree": 6, "disagree": 0}, "mean_difference": 0.25, "mean_absolute_difference_as_percent_of_the_mean_size": 15.2, "mean_absolute_difference_in_changes_between_members_as_percent_of_their_mean_size": 15.4}, "r²SCAN-D4 against ωB97M-V": {"on_each_member's_sign": {"agree": 4, "disagree": 0}, "on_each_pair's_order": {"agree": 5, "disagree": 1}, "mean_difference": 0.36, "mean_absolute_difference_as_percent_of_the_mean_size": 21.9, "mean_absolute_difference_in_changes_between_members_as_percent_of_their_mean_size": 33.8}, "B2GP-PLYP-D3(BJ) against ωB97M-V": {"on_each_member's_sign": {"agree": 4, "disagree": 0}, "on_each_pair's_order": {"agree": 4, "disagree": 2}, "mean_difference": 0.7, "mean_absolute_difference_as_percent_of_the_mean_size": 42.6, "mean_absolute_difference_in_changes_between_members_as_percent_of_their_mean_size": 125.4}, "CCSD(T) against ωB97M-V": {"on_each_member's_sign": {"agree": 3, "disagree": 0}, "on_each_pair's_order": {"agree": 2, "disagree": 1}, "mean_difference": 0.35, "mean_absolute_difference_as_percent_of_the_mean_size": 20.0, "mean_absolute_difference_in_changes_between_members_as_percent_of_their_mean_size": 79.1}}}, {"quantity": "the threshold at 0 K of dissociative ionisation, in eV", "methods_and_checks": ["A threshold is the least energy that an electron has to bring for the parts at rest, with no barrier or resonance calculated, and a negative one means that the step gives out energy. Single points in PySCF, in a triple-zeta basis with diffuse functions (quadruple zeta for CCSD(T)), on ωB97X-D3(BJ) structures, with a shared spin–orbit shift and, unless the value is vertical, zero-point energy. A member may never have been made. Each ion has the lowest form that any start reached. Other isomers weren't searched for, and may lie lower. The check that follows covers only the members that are marked as within it. On 16 measured thresholds of dissociative ionisation (of halomethanes, three hydrides and three carbonyls), ωB97M-V is off by a mean of 0.25 eV (2.1%), which passes the limit of 3% that was set beforehand, as do its trends."], "members": [{"member": "e⁻ + Ni(CNMe) → Ni⁺ + CNMe + 2 e⁻", "note": "ωB97M-V is 0.85 eV from CCSD(T) for this value, so the main value is unsure. CCSD(T) is unsure, since its triples move it by 1.30 eV for this value.", "ωB97M-V": 8.73, "PBE0-D3(BJ)": 9.15, "r²SCAN-D4": 10.2, "B2GP-PLYP-D3(BJ)": 10.26, "CCSD(T)": 9.59}, {"member": "e⁻ + Ni(CO)(CNMe) → Ni(CO)⁺ + CNMe + 2 e⁻", "note": "ωB97M-V is 0.94 eV from CCSD(T) for this value, so the main value is unsure. CCSD(T) is unsure, since its triples move it by 1.31 eV for this value.", "ωB97M-V": 9.01, "PBE0-D3(BJ)": 9.44, "r²SCAN-D4": 10.39, "B2GP-PLYP-D3(BJ)": 10.94, "CCSD(T)": 9.95}, {"member": "e⁻ + Ni(CO)2(CNMe) → Ni(CO)2⁺ + CNMe + 2 e⁻", "note": "ωB97M-V is 0.89 eV from CCSD(T) for this value, so the main value is unsure. CCSD(T) is unsure, since its triples move it by 1.44 eV for this value. Its own record has more doubts.", "ωB97M-V": 8.65, "PBE0-D3(BJ)": 9.11, "r²SCAN-D4": 10.16, "B2GP-PLYP-D3(BJ)": 10.93, "CCSD(T)": 9.54}, {"member": "e⁻ + Ni(CO)3(CNMe) → Ni(CO)3⁺ + CNMe + 2 e⁻", "note": "ωB97M-V lies 0.45 eV outside the other functionals' range for this value, so the main value is unsure. In smaller compounds of transition metals where it did so, CCSD(T) usually lay towards the others. The double hybrid lies 1.28 eV outside the other functionals' range for this value. Either side may be wrong, as where one determinant describes a species badly.", "ωB97M-V": 8.67, "PBE0-D3(BJ)": 9.12, "r²SCAN-D4": 10.16, "B2GP-PLYP-D3(BJ)": 11.43}], "agreement": {"margin": 0.05, "all methods": {"on_each_member's_sign": {"agree": 4, "disagree": 0}, "on_each_pair's_order": {"agree": 1, "disagree": 3, "too_close_to_tell": 2}}, "PBE0-D3(BJ) against ωB97M-V": {"on_each_member's_sign": {"agree": 4, "disagree": 0}, "on_each_pair's_order": {"agree": 3, "disagree": 0, "too_close_to_tell": 3}, "mean_difference": 0.44, "mean_absolute_difference_as_percent_of_the_mean_size": 5.0, "mean_absolute_difference_in_changes_between_members_as_percent_of_their_mean_size": 12.3}, "r²SCAN-D4 against ωB97M-V": {"on_each_member's_sign": {"agree": 4, "disagree": 0}, "on_each_pair's_order": {"agree": 3, "disagree": 0, "too_close_to_tell": 3}, "mean_difference": 1.46, "mean_absolute_difference_as_percent_of_the_mean_size": 16.7, "mean_absolute_difference_in_changes_between_members_as_percent_of_their_mean_size": 36.0}, "B2GP-PLYP-D3(BJ) against ωB97M-V": {"on_each_member's_sign": {"agree": 4, "disagree": 0}, "on_each_pair's_order": {"agree": 1, "disagree": 3, "too_close_to_tell": 2}, "mean_difference": 2.12, "mean_absolute_difference_as_percent_of_the_mean_size": 24.2, "mean_absolute_difference_in_changes_between_members_as_percent_of_their_mean_size": 354.4}, "CCSD(T) against ωB97M-V": {"on_each_member's_sign": {"agree": 3, "disagree": 0}, "on_each_pair's_order": {"agree": 2, "disagree": 0, "too_close_to_tell": 1}, "mean_difference": 0.897, "mean_absolute_difference_as_percent_of_the_mean_size": 10.2, "mean_absolute_difference_in_changes_between_members_as_percent_of_their_mean_size": 22.2}}}, {"quantity": "the threshold at 0 K of dissociative attachment, with the electron on what remains, in eV", "methods_and_checks": ["A threshold is the least energy that an electron has to bring for the parts at rest, with no barrier or resonance calculated, and a negative one means that the step gives out energy. Single points in PySCF, in a triple-zeta basis with diffuse functions (quadruple zeta for CCSD(T)), on ωB97X-D3(BJ) structures, with a shared spin–orbit shift and, unless the value is vertical, zero-point energy. A member may never have been made. Each ion has the lowest form that any start reached. Other isomers weren't searched for, and may lie lower. Thresholds of attachment aren't checked against measurements."], "members": [{"member": "e⁻ + Ni(CNMe) → Ni⁻ + CNMe", "note": "ωB97M-V is 0.65 eV from CCSD(T) for this value, so the main value is unsure. CCSD(T) is unsure, since its triples move it by 0.85 eV for this value. Its own record has more doubts.", "ωB97M-V": 0.17, "PBE0-D3(BJ)": 0.32, "r²SCAN-D4": 0.95, "B2GP-PLYP-D3(BJ)": 1.61, "CCSD(T)": 0.82}, {"member": "e⁻ + Ni(CO)(CNMe) → Ni(CO)⁻ + CNMe", "ωB97M-V": 1.52, "PBE0-D3(BJ)": 1.5, "r²SCAN-D4": 1.5, "B2GP-PLYP-D3(BJ)": 1.58, "CCSD(T)": 1.45}, {"member": "e⁻ + Ni(CO)2(CNMe) → Ni(CO)2⁻ + CNMe", "note": "The double hybrid lies 2.17 eV outside the other functionals' range for this value. Either side may be wrong, as where one determinant describes a species badly. In the reference determinant of CCSD(T), Ni(CO)2⁻ is a mixture of spins (⟨S²⟩ is 1.10, against 0.75 for a pure doublet), which makes CCSD(T) and B2GP-PLYP-D3(BJ) less sure.", "ωB97M-V": 0.97, "PBE0-D3(BJ)": 0.93, "r²SCAN-D4": 1.07, "B2GP-PLYP-D3(BJ)": 3.23, "CCSD(T)": 1.29}, {"member": "e⁻ + Ni(CO)3(CNMe) → Ni(CO)3⁻ + CNMe", "note": "The double hybrid lies 0.78 eV outside the other functionals' range for this value. Either side may be wrong, as where one determinant describes a species badly. In the reference determinant of B2GP-PLYP-D3(BJ), Ni(CO)3⁻ is a mixture of spins (⟨S²⟩ is 0.99, against 0.75 for a pure doublet), which makes B2GP-PLYP-D3(BJ) less sure.", "ωB97M-V": 0.21, "PBE0-D3(BJ)": 0.06, "r²SCAN-D4": 0.04, "B2GP-PLYP-D3(BJ)": 0.99}], "agreement": {"margin": 0.05, "all methods": {"on_each_member's_sign": {"agree": 3, "disagree": 0, "too_close_to_tell": 1}, "on_each_pair's_order": {"agree": 3, "disagree": 1, "too_close_to_tell": 2}}, "PBE0-D3(BJ) against ωB97M-V": {"on_each_member's_sign": {"agree": 4, "disagree": 0}, "on_each_pair's_order": {"agree": 5, "disagree": 0, "too_close_to_tell": 1}, "mean_difference": -0.015, "mean_absolute_difference_as_percent_of_the_mean_size": 12.5, "mean_absolute_difference_in_changes_between_members_as_percent_of_their_mean_size": 19.1}, "r²SCAN-D4 against ωB97M-V": {"on_each_member's_sign": {"agree": 3, "disagree": 0, "too_close_to_tell": 1}, "on_each_pair's_order": {"agree": 5, "disagree": 0, "too_close_to_tell": 1}, "mean_difference": 0.172, "mean_absolute_difference_as_percent_of_the_mean_size": 37.3, "mean_absolute_difference_in_changes_between_members_as_percent_of_their_mean_size": 61.7}, "B2GP-PLYP-D3(BJ) against ωB97M-V": {"on_each_member's_sign": {"agree": 4, "disagree": 0}, "on_each_pair's_order": {"agree": 3, "disagree": 1, "too_close_to_tell": 2}, "mean_difference": 1.14, "mean_absolute_difference_as_percent_of_the_mean_size": 158.2, "mean_absolute_difference_in_changes_between_members_as_percent_of_their_mean_size": 150.9}, "CCSD(T) against ωB97M-V": {"on_each_member's_sign": {"agree": 3, "disagree": 0}, "on_each_pair's_order": {"agree": 3, "disagree": 0}, "mean_difference": 0.3, "mean_absolute_difference_as_percent_of_the_mean_size": 39.1, "mean_absolute_difference_in_changes_between_members_as_percent_of_their_mean_size": 53.3}}}]}